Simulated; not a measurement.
{"formula": "Nb2V3W6", "space_group": "C2/m", "property": "magnetic ground state among collinear orders", "method": {"name": "r²SCAN", "program": "dft", "known_error": "On metals of V to Ni other than oxides and halides in our tests, it told rightly whether a magnet has a net moment or is an antiferromagnet in 82 of 96, made strong magnets' net moments 14% too large on average, and gave moments to 13 of 22 that have no magnetic order. Its competing phases and elements may have used any of our builds. Put on one zero, their energies agreed within 0.13 meV per atom in nine of ten, but about one magnetic run in fifty ended in another state."}, "notes": ["The moments are spins alone, and a site's is that within a sphere whose radius is about 0.4 of its atom's shortest bond.", "A label such as V1 counts that element's sites, in the structure's order.", "The values with spin–orbit coupling rest on a further run, with no atom moved and the spins started along c. All the others leave it out.", "Plain r²SCAN's moments in the antiferromagnetic metals that we tested were about right where the measured ones are large, but 1 to 2 μB too high where those are about 2 μB or less. Plain r²SCAN also gives moments, small or large, to many metals that have no magnetic order."], "caution": "Some of these results are doubtful; see the notes after them.", "structure": {"cell": {"a": 28.283, "b": 4.428, "c": 2.738, "beta": 93.65}, "sites": [["Nb", "4i", 0.4536, 0, 0.6329], ["V", "2a", 0, 0, 0], ["V", "4i", 0.1835, 0, 0.4549], ["W", "4i", 0.0942, 0, 0.7279], ["W", "4i", 0.272, 0, 0.184], ["W", "4i", 0.3606, 0, 0.9094]], "relaxed_in": "r²SCAN", "starting_structure": "a calculated one from the Alexandria database"}, "values": {"magnetic_order": "antiferromagnetic", "kind_of_order_is_decided_in_this_method": false, "net_moment_μB_per_formula_unit": 0.0, "site_moments_μB": {"Nb": [0.04, -0.04], "V1": [0.79, -0.79], "V2": [0.05, -0.05], "W1": [0.03, -0.03]}, "with_spin_orbit": {"sizes_of_spin_moments_μB": {"V": {"from": 0.03, "to": 0.79}}}, "without_it_on_the_same_k_points": {"sizes_of_spin_moments_μB": {"V": {"from": 0.04, "to": 0.79}}}, "list_of_orders": [{"order": "the ground state's order (spins opposed in none of the V1–V1 pairs at 2.74 Å and all at 14.31 Å)", "energy_meV_per_magnetic_atom": -3.6}, {"order": "parallel spins", "energy_meV_per_magnetic_atom": 0}, {"order": "spins opposed in all of the V1–V1 pairs at 2.74 Å and half at 14.31 Å", "energy_meV_per_magnetic_atom": 8.2}, {"order": "spins opposed in half of the V1–V1 pairs at 2.74 Å and none at 14.31 Å (0.2 μB on V)", "energy_meV_per_magnetic_atom": 13.2}]}, "ground_state": {"method": "r²SCAN", "program": "dft", "energy_above_hull_meV_per_atom": 40}, "notes_on_the_results": {"notes": ["By their coarse meshes of k-points, the list's energies can be several meV off.", "The magnetic order is undecided, since the lowest states are too close to rank with confidence. One of them has a net moment of 0.7 μB per formula unit, and the values are for another. Spins are parallel out to 14.08 Å, and opposed in all of the V1–V1 pairs at 14.31 Å and in none at 14.37 Å. The spins form alternating (100) layers, 14.1 Å apart.", "This is the lowest state found from nine collinear starts. The list's distances and energies, per magnetic atom, are from rougher runs with fewer k-points, on the structure relaxed from parallel spins. With the full k-points, and relaxed only where that promised a gain, this state lies 0.5 meV per magnetic atom below parallel spins. Relaxing this order promised next to no gain, so its structure is the one to which the parallel start relaxed. The list leaves out further states, from +17.9 up. The atoms that count as magnetic here are 1/3 of the V."]}}